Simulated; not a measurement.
{"formula": "Yb4Bi3", "space_group": "I-43d", "property": "plasma frequency and Fermi velocity", "method": {"name": "r²SCAN+rVV10", "program": "The DFT code and BoltzTraP2 26.3.1", "known_error": "In our tests on 28 metals, its plasma frequencies missed the measured ones by 13% in the median and were mostly too high, most of all in the magnets Fe and FeSn, at 1.7 and 2.6 times the measured."}, "notes": ["BoltzTraP2 interpolated the bands from 29 irreducible k-points. The sums over the Fermi surface are at 300 K, without spin–orbit coupling. The plasma frequency is Drude's, unscreened. All electrons are taken to have one mean free path λ, which isn't calculated. Correlations that make electrons heavier are left out.", "r²SCAN+rVV10 puts ytterbium's filled 4f states too high, so the real crystal may be a semiconductor, with no Fermi surface.", "These are the figures of the magnetic order that is given, and can change much with that order.", "The remaining notes are on the crystal's structure and ground state.", "r²SCAN binds trivalent Yb too weakly, by about 0.6 eV for each Yb atom beyond its usual error, and divalent YbCl₂ by 0.4, in our tests against measurement."], "caution": "The crystal's structure or ground state is in some doubt; see the notes after the results.", "values": {"plasma_frequency_eV": 1.04, "rms_fermi_velocity_1e5_m_per_s": 0.73, "resistivity_times_mean_free_path_1e-16_ohm_m2": 63.5, "spin_polarisation_of_current_percent": 33}, "structure": {"cell": {"a": 9.429}, "sites": [["Yb", "16c", 0.0734, 0.0734, 0.0734], ["Bi", "12a", 0.375, 0, 0.25]], "relaxed_in": "r²SCAN+rVV10", "starting_structure": "a calculated one from the Materials Project"}, "ground_state": {"method": "r²SCAN+rVV10", "program": "dft", "energy_above_hull_meV_per_atom": 0, "magnetic_order": "ferromagnetic", "kind_of_order_is_decided_in_this_method": false}, "notes_on_the_results": {"notes": ["The mean plasma frequency is 0.85 eV for the majority spin and 0.60 eV for the minority spin, which add in squares. In these sums the two spins have 0.06 and 2.25 states per eV and atom, with root-mean-square velocities of 3.69 and 0.43 × 10⁵ m/s. With one relaxation time, the current's spin polarisation is 33%, in favour of the majority spin.", "The remaining notes are on the crystal's structure and ground state.", "The magnetic order is undecided, since the lowest states are too close to rank with confidence. DFT often gives a metal weak moments that the real one lacks, so this one's may not be real.", "r²SCAN puts ytterbium's filled 4f states too high, which often closes a gap, and then makes its magnetic order unreliable. In that functional the crystal's electrons nearly fill whole bands, so the real one may well be a semiconductor.", "Spin–orbit coupling takes the ground state's density of states at the Fermi level from 2.06 to 6.88 per eV per atom. So large a change may come from a sharp peak, and is then unreliable.", "Spin–orbit coupling takes the ground state's largest spin moment from 0.22 to 0.12 μB.", "Its moment on Yb probably comes from its 4f states lying too high, since divalent Yb has none."]}, "run_times": {"this_property": ["r²SCAN+rVV10 single point with band energies, 4 runs (14 atoms, 6×6×6 k-mesh, spin-polarised): from 16 min (bands at 16 k-points) to 19 min (bands at 160 k-points) on 16 vCPUs (AMD EPYC), summing to 70 min.", "BoltzTraP2, band interpolation and Boltzmann transport, 2 runs (14 atoms, 65 bands): 6 s (16 irreducible k-points) and 8 s (29 irreducible k-points) on 4 vCPUs (AMD EPYC).", "Together these used 19 vCPU-hours."]}}